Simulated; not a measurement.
{"formula": "NOCl", "space_group": "P2_1/c", "property": "band gap", "method": {"name": "HSE06, without phonons or spin–orbit coupling, but for the values that name the coupling", "program": "dft", "known_error": ""}, "notes": ["HSE06's band edges were sought on its k-mesh, at points where the ground state's bands lie at or near their edges, and where its own levels pointed to a narrower gap. So a place that symmetry doesn't fix is usually taken from those bands, and is only rough.", "Coordinates of k are in the reciprocal axes of the conventional cell."], "caution": "The crystal's structure or ground state is in some doubt; see the notes after the results.", "structure": {"cell": {"a": 6.462, "b": 6.115, "c": 7.565, "beta": 132.81}, "sites": [["N", "4e", 0.2489, 0.1911, 0.3869], ["Cl", "4e", 0.3064, 0.6406, 0.7254], ["O", "4e", 0.2412, 0.1578, 0.8024]], "relaxed_in": "r²SCAN+rVV10", "starting_structure": "a calculated one from the Materials Project"}, "values": {"band_gap_eV": 2.75, "gap_type": "indirect, but nearly direct", "valence_top_at": "near k = (0.36, 0, −0.23)", "conduction_bottom_at": "near k = (0.13, 0, −0.02)", "least_direct_gap_eV": 2.78, "least_direct_gap_at": "near k = (0.2, 0, −0.09)", "band_gap_with_spin_orbit_eV": 2.75}, "ground_state": {"method": "r²SCAN+rVV10", "program": "dft", "energy_above_hull_meV_per_atom": 121, "band_gap_eV": 1.83, "magnetic_order": "none"}, "notes_on_the_results": {"notes": ["At their nearest, the two edges' k-points lie 0.22 Å⁻¹ apart.", "Spin–orbit coupling doesn't change the gap in r²SCAN on this structure, and so is taken not to change HSE06's.", "The remaining notes are on the crystal's structure and ground state.", "The crystal's relaxation moved far from the starting structure.", "Started from a learned potential's guess instead, DFT relaxes the crystal into another form, with space group P2_1/m and 17.08 Å³ per atom, which is 27 meV per atom lower.", "Another structure of this formula, one from the Materials Project in space group P2_1/m, lies 26 meV per atom below the crystal."]}, "run_times": {"this_property": ["HSE06 single point with band energies (12 atoms, 40 k-points, bands at 7 k-points): 11 s on 16 vCPUs (AMD EPYC).", "r²SCAN single point, 2 runs (12 atoms): 9 s (40 k-points) and 16 s (180 k-points) on 4 vCPUs (AMD EPYC).", "r²SCAN single point with band energies (12 atoms, 40 k-points, bands at 103 k-points): 7 s on 16 vCPUs (AMD EPYC).", "r²SCAN single point with band energies (12 atoms, 40 k-points, bands at 34 k-points): 11 s on 4 vCPUs (AMD EPYC).", "r²SCAN+SOC single point with band energies (12 atoms, 40 k-points, with a search for the band edges over many further k-points): 6 s on 16 vCPUs (AMD EPYC).", "Together these used 8.8 vCPU-minutes.", "Of these, the runs added for a study of the band edges with spin–orbit coupling (methods run: r²SCAN, r²SCAN+SOC) used 5.9 vCPU-minutes.", "A calculation may also rest on runs that weren't added for it."]}}